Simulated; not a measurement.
{"film": "PtSi", "face": "PtSi(011)", "precursor": "Pt(MeCp)(CH3)3", "co_reactants": ["Si3H8"], "abbreviations": {"MeCpH": "1-methylcyclopentadiene, C6H8", "MeCp": "methylcyclopentadienyl, C6H7"}, "about": "A calculated cycle of thermal atomic layer deposition (ALD), in growth on one face of the film itself, so it says nothing of nucleation on another material. Its values are calculated, and use a measurement only where they say so. The precursor and the process may never have been tried, and volatility wasn't calculated. * marks an adsorbed species, (g) a gas and (s) a solid. Formulas show which atoms are joined, and no multiple bonds.", "caveat": "In rev-vdW-DF2's tests of this slab with Cl, CO and an adatom, a finer k-mesh than the energies' moved an energy of adsorption by up to 0.02 eV (1.4%), and more held layers by 0.11 eV (9.7%), where the percentages are of those energies' mean size.", "series": ["Thermal ALD on PtSi(011) with Si3H8, in which the metal's precursor changes", "Thermal ALD on PtSi(011) from Pt(MeCp)(CH3)3, in which the co-reactant changes", "Thermal ALD from Pt(MeCp)(CH3)3 and Si3H8, in which the film or its face changes"], "conditions": "Pt(MeCp)(CH3)3 at 10 Pa for 2 s, then Si3H8 at 100 Pa for 10 s, each followed by 5 s in vacuum.", "method": {"slab": "The slab was cut from the crystal at rev-vdW-DF2's lattice (a = 5.657, b = 3.626, c = 5.967 Å), and is 8.2 Å thick, with its lowest 50% of atoms held and Si outermost. In rev-vdW-DF2 it had the lowest surface energy of 37 endings of 9 low-index faces that aren't polar, each in its smallest cell, at chemical potentials midway between those of the film's equilibria with its two neighbouring solids.", "dft": "Plane-wave PAW DFT in our DFT code. Each adsorbed fragment and each step was calculated alone on a slab about 11 to 14 Å wide. Learned potentials proposed poses and paths, and rev-vdW-DF2 gave the structures and the adsorbates' harmonic vibrations. r²SCAN+rVV10, optB88-vdW and RPBE are single points on those. optB88-vdW is close kin to rev-vdW-DF2, so their agreement shows little. RPBE has no dispersion, and can leave a molecule unbound on those structures, which acts as a false barrier to its landing, so its kinetics means little for bulky precursors.", "network": "The steps were listed by rule: the loss of each ligand, the scissions of small fragments, chosen transfers of H and of ligands, and the ways to volatile products. A step outside that list may be faster. A metal complex or silane that any of our cycles doses is taken only in the pose in which it lands, even where a step makes it on the face. Some have a form that is lower by 0.2 to about 2 eV, so such a step can be far too slow. A larger ligand breaks down only by the one or two routes that a rough search with the learned potential PET-MAD found easiest, and takes H in one order. That choice matters: for one Ru precursor, adding other cycles' carbon fragments cut the growth 7 to 600 times, and the precursor's own deposition thousands of times.", "rates": "Harmonic transition-state theory, on the adsorbates' own modes less a saddle's lowest, with those under 50 cm⁻¹ raised to that, and ideal gases with their full entropy. There's no tunnelling, and equivalent paths count once. Diffusion and a molecule's landing in its adsorbed state are assumed to have no barrier. An atom joins or leaves a solid, with no barrier, as a bare adatom. On a flat face a lone one usually lies well above the solid, so the last ligand may leave more easily at a real step or island. A metal atom can also do so with one of the face's O, as at a kink, and in a further run with one halogen. Either can give etching, which may or may not be real. Where DFT's layers of a compound film's own elements, or of Al or Zn, gather into islands, atoms also pass straight between those and the solids, which can speed etching as well as growth, though a step's values are a lone adatom's. Other atoms first have to leave theirs.", "simulation": "Our own mean-field rate equations, with 15 sites a nm² and nothing fitted to measurements, ran from the clean face for up to 100 cycles. Residues can go on building up for thousands, so even a growth that isn't marked as still changing may later fall, or stop. By-products never return, one with a metal, Si or B but no C or H leaves no faster than its vapour pressure in that functional allows (where it isn't also a reactant, and the calculated solids and 100 Pa of O2 can make it up; RPBE's is often many powers of ten above the others', and can give false etching), and the face keeps its structure. In a cycle, residues stay on top and block the face, and a solid that their chemical potentials favour is only noted. The precursor was also run by itself, on the steps that all its cycles on this face share, and once more with its metal's carbides, nitrides, oxides and phosphides free to grow and one atomic layer of the film within reach. Any carbon of its own can also become graphite, with no barrier, in a third such run, and in no other. In those three its own O, and its N except on a nitride, are crowded as its other fragments are. No other solid has a surface of its own, so the model can miss the growth of an oxide that ends a real window. The cycles ended sooner only where they repeated exactly, or were very slow to integrate. Any others are marked as still changing if their deposit varied by over 5% plus 0.005 atoms a nm² in the last 30, unless they swing. A swing's mean can depend on the time steps. The metal and each calculated compound of the film's two elements can grow, with no barrier to nucleation or to mixing, though a bare metal atom reaches a compound only through its pure solid, and one atomic layer of the earlier film can react in each cycle, or in the whole of a reactant's run by itself. Many windows rest on that depth. Pt2Si3 is left out, as it's unstable to PtSi and Si at 300 °C in all four functionals. Si or B that nothing takes up stays adsorbed, so its dose limits itself by assumption. Bare foreign adatoms that are under 1e-20 a site name no solid, unless the face also holds islands of them, or bare carbon chains.", "crowding": "A fragment's binding weakens as in DFT's layers of it, or of one with the same two or more atoms other than H, and steeply beyond the densest, which a small cell can make too sharp for a large ligand. Any other, and NH3, is raised by the layer's spreading pressure times its van der Waals footprint, and if it's volatile by at most its binding. Any attraction in DFT's layers is left out, unless single atoms gather into islands. A gas with a calculated vapour pressure counts as volatile above 1e-4 Pa, a sharp switch that can itself start or stop the growth. Only this cycle's own layers lend their curves, so another cycle on this face may crowd the same fragment differently. A molecule that may lie on top of the layer takes almost no room, so one that evaporates slowly can pile up past a layer. A metal complex's saddle is raised as its reactants are, and any other by the mean of its two sides. There are no hydrogen bonds between unlike species, so NH3 and H2O are hindered too much. In 5678 of our rev-vdW-DF2 calculations of a fragment or a saddle in a layer of another, made after this rule was chosen, the mean rise was 0.52 eV, and 0.80 eV by this rule, whose mean error was 0.50 eV (77% of the rises' mean size). 40% of those layers were of O, CO, Cl or F, and 75% on pure metals. A full layer can jam, since a step's products need their whole size in it, which can give a false lack of growth. Growth can be very sensitive to those sizes: making one residue 7% smaller cut one cycle's a hundredfold, and giving fragments that differ only in H their own sizes, in place of one, moved some onsets by over 200 K, in several functionals alike. The model also assumes that H crowds only H, that bare metal atoms crowd only each other, that a co-reactant's own O, N, halogen, Si, B, Al or Zn species crowd only each other (but for O beside a halide or oxide precursor), and that all the rest crowd each other. In DFT's layers those groups do crowd each other. The assumption stands in for a real layer's defects and for reactions on top of it, so the groups' amounts can add up to more than a real face holds. One further run has a single group. Where a layer was calculated in two cells, and its lone fragment binds more strongly in the wider one than in the narrower, that gain is left out, as is any smaller repulsion."}, "checks_against_measurements": ["This model missed our pass mark against published processes (70% of each outcome right, and temperatures within 50 K, better than guessing their median and 75% in order). So did an earlier version, whose cases guided its changes. It ran at its own doses, on flat faces, and is fitted to no case, but wasn't built blind to any. Growth counted, self-limited or not, at any temperature that the paper tried, unless one foreign solid stayed favoured. The figures are rev-vdW-DF2's. Its new cases are too few for a pass. Of 6 processes that grew the metal, it grew it in 3, but all of those are just old cases with one more dose. In 6 that grew an oxide or a nitride, it grew no metal, but nothing else either. For 7 precursors, its temperatures of decomposition were a mean 219 K from the published ones (42% of the absolute temperature; +162 K with its sign), or 120 K (23%; +40 K) if their carbon can become graphite, against 85 K for guessing their median. Many of the published ones are only upper bounds, and one is disputed. On the old cases, which are no test of the changes, it grew the metal in 19 of the 24 that did (RPBE in 4, and rev-vdW-DF2 in 2 if every adsorbate crowds every other), and wrongly in 3 of the 11 that didn't. It was off by 78 K (16%; +58 K) in 18 lowest reported temperatures of growth, against 47 K for guessing, and by 267 K (50%; +255 K) in 8 of decomposition, or 126 K (24%; +37 K) with graphite, against 86 K. Temperatures outside 50 to 650 °C count as those ends, and without graphite 9 of the 15 precursors didn't decompose below 650 °C. Most of the processes that grew the metal burn the ligands of Ru, Rh or Ir, and none confirms the model's growth from a chloride, or of a silicide or an aluminide.", "Against the tabulated enthalpies of 26 whole reactions of 12 precursors (halides, carbonyls and RuO₄), for each molecule of precursor, the mean absolute error was 1.57 eV (47% of the mean size) in rev-vdW-DF2, 1.59 (47%) in r²SCAN+rVV10, 1.94 (57%) in optB88-vdW and 1.76 (52%) in RPBE. Every one was too far uphill in every method, so the methods' spread doesn't show this error. VASP repeated three of them in all but RPBE, and was a further 0.05 to 0.36 eV uphill (2% to 13% of the error). In rev-vdW-DF2, 93 differences between them of over 0.3 eV (5.1 on average) were 15% off, and 95% had the right sign. So rev-vdW-DF2 missed our pass mark (0.5 eV and 15%). For 3 that burn two precursors' ligands, the mean absolute error was 5.53 eV (8.9% of the mean size) in rev-vdW-DF2, 4.46 (7.1%) in r²SCAN+rVV10, 5.67 (9.1%) in optB88-vdW and 4.88 (7.8%) in RPBE. So rev-vdW-DF2 missed our pass mark (the same).", "Against 15 barriers of small molecules on Ru, Rh, Ir and NiAl, derived from measurements (three are those of functionals that match molecular beams, one of them RPBE), the mean absolute error was 0.41 eV (46% of the mean size) in rev-vdW-DF2, 0.50 (55%) in r²SCAN+rVV10, 0.35 (39%) in optB88-vdW and 0.16 (18%) in RPBE. On average rev-vdW-DF2 put the 7 from the gas 0.56 eV (77%) too low, the 5 splittings on the surface 0.29 eV (31%) too low and the 3 recombinations 0.28 eV (22%) too high. In rev-vdW-DF2, 29 differences between them of over 0.2 eV (0.87 on average) were 58% off, and 86% had the right sign. So rev-vdW-DF2 missed our pass mark (0.2 eV and 25%, with differences under 50% off and 85% right in sign). RPBE met it. Trends between faces are barely tested. No measured case had a halogen, a precursor or a large ligand, or was on Mo or a silicide.", "Against 9 binding energies of H, O and small molecules on Ru, Rh and Ir, derived from measurements, the mean absolute error was 0.33 eV (29% of the mean size) in rev-vdW-DF2, 0.49 (43%) in r²SCAN+rVV10, 0.33 (29%) in optB88-vdW and 0.29 (25%) in RPBE. In rev-vdW-DF2, all of them were too strong. RPBE's error is mostly that of NH₃ and two alkanes, which it binds too weakly or not at all. In rev-vdW-DF2, 7 differences between them of over 0.2 eV (0.61 on average) were 25% off, and 100% had the right sign. So rev-vdW-DF2 missed our pass mark (0.2 eV and 25%, with differences under 50% off and 85% right in sign). Trends between faces are barely tested. No measured case had a halogen, a precursor or a large ligand, or was on Mo or a compound."], "this_network": {"fragments": 74, "steps": {"with a saddle": 103, "with no saddle on their lowest proposed path": 2, "with an estimated top": 2}, "layers": 11}, "how_steps_are_given": "Each functional's list is the reaction energy and the barrier (electronic, in eV), and log10 of the rate constant per second at 200, 300 and 400 °C. All are for the bare face, and count from reactants that lie apart, so crowding changes them. A rate is the constant times each reactant's coverage, and a landing's is for one site at its dose's pressure. The bonds and the prefactor are rev-vdW-DF2's, and the prefactor goes with the electronic barrier at 300 °C. The lists of fastest steps rank only scissions, chosen transfers and desorption, and not additions or most other reverse steps, which may be faster.", "cycle": {"simulation": "rev-vdW-DF2's at 400 °C", "outcome": "no growth of PtSi, with solid C favoured", "route": "A closed route for one unit of film, which doesn't run at any useful rate. It's pieced together from the commonest steps in any of that simulation's cycles, with a preference for taking up a co-reactant and for ordinary by-products.", "net": {"reaction": "Pt(MeCp)(CH3)3(g) + 1/3 Si3H8(g) → PtSi(s) + cyclo[C(CH2)CHCHCHCH](g) + 3/2 C2H4(g) + 10/3 H2(g)", "electronic energy, and free energy at 200, 300 and 400 °C with each gas at 1 bar, in eV": {"rev-vdW-DF2": [0.03, -3.09, -3.63, -4.17], "r²SCAN+rVV10": [0.36, -2.76, -3.3, -3.84], "optB88-vdW": [0.08, -3.05, -3.58, -4.12], "RPBE": [-0.02, -3.14, -3.68, -4.22]}, "agreement": "The functionals agree on the sign at 300 °C, where they differ by up to 0.38 eV, or 11% of its mean size.", "by_other_methods": {"about": "Enthalpy at 298 K, partly from measurement. The gases and the solid's free atoms are in each method, in Gaussians, with rev-vdW-DF2's vibrations. The atoms condense by their elements' measured enthalpies of sublimation (CRC Handbook, 2000), and a compound forms from its elements in rev-vdW-DF2. It has no spin–orbit coupling, whose lowering of a heavy atom would put deposition further downhill. No rate or simulation uses it. Against the tabulated enthalpies of 12 reductions of gaseous halides and oxides by H₂, the mean absolute error was 0.46 eV (20% of the mean size) in ωB97M-V, 0.55 (23%) in ωB97M(2) and 0.35 (15%) in CCSD(T). So ωB97M-V missed our pass mark (0.5 eV and 15%). On the 26 reactions by which the slabs' methods were checked, the mean absolute error was 0.72 eV (21% of the mean size) in ωB97M-V, 0.85 (25%) in ωB97M(2) and 0.32 (9.4%) in CCSD(T). On the 3 that burn ligands, the mean absolute error was 1.68 eV (2.7% of the mean size) in ωB97M-V, 1.68 (2.7%) in ωB97M(2) and 0.32 (2.1%) in CCSD(T) (on the 1 that gave a value). No scored case had Rh or Ir.", "enthalpy_at_25_°C_eV": {"CCSD(T)": -0.57, "ωB97M-V": -0.71, "ωB97M(2)": -0.18}}}, "doses": [{"dose": "Pt(MeCp)(CH3)3", "sum": "Pt(MeCp)(CH3)3(g) + Si* → PtSi(s) + cyclo[C(CH2)CHCHCHCH](g) + 3/2 C2H4(g) + 2 H2(g)", "steps": [{"step": "Pt(MeCp)(CH3)3(g) → Pt(MeCp)(CH3)3*", "rev-vdW-DF2": [-1.02, 0.0, 3.7, 3.6, 3.6], "r²SCAN+rVV10": [-1.26, 0.0, 3.7, 3.6, 3.6], "optB88-vdW": [-1.12, 0.0, 3.7, 3.6, 3.6], "RPBE": [0.07, 0.07, -3.0, -2.7, -2.4]}, {"step": "Pt(MeCp)(CH3)3* → Pt(MeCp)(CH3)2* + CH3*", "rev-vdW-DF2": [-2.87, 0.6, 6.9, 7.9, 8.7], "r²SCAN+rVV10": [-3.25, 6.4, 7.6, 8.4], "optB88-vdW": [-2.82, 7.5, 8.4, 9.1], "RPBE": [-2.16, 0.7, 5.8, 7.1, 7.9], "bonds_at_the_saddle": "Pt–C 2.33 Å", "log10_prefactor": 13.2}, {"step": "Pt(MeCp)(CH3)2* → Pt(CH3)2* + (MeCp)*", "rev-vdW-DF2": [-0.61, 0.31, 10.0, 10.5, 10.9], "r²SCAN+rVV10": [-0.74, 0.35, 9.6, 10.2, 10.6], "optB88-vdW": [-0.54, 0.33, 9.8, 10.4, 10.8], "RPBE": [-1.12, 0.32, 9.8, 10.4, 10.8], "bonds_at_the_saddle": "Pt–C 2.76 Å", "log10_prefactor": 13.3}, {"step": "(MeCp)* → cyclo[C(CH2)CHCHCHCH]* + H*", "rev-vdW-DF2": [-0.71, 0.9, 4.9, 6.5, 7.5], "r²SCAN+rVV10": [-0.91, 0.95, 4.4, 6.0, 7.2], "optB88-vdW": [-0.75, 0.8, 6.0, 7.3, 8.3], "RPBE": [-0.6, 0.88, 5.1, 6.6, 7.6], "bonds_at_the_saddle": "C–H 1.79 Å", "log10_prefactor": 14.3}, {"step": "cyclo[C(CH2)CHCHCHCH]* → cyclo[C(CH2)CHCHCHCH](g)", "rev-vdW-DF2": [2.81, 2.81, -10.8, -5.7, -2.2], "r²SCAN+rVV10": [3.29, 3.29, -15.8, -9.9, -5.7], "optB88-vdW": [2.76, 2.76, -10.3, -5.3, -1.8], "RPBE": [1.64, 1.64, 1.7, 4.6, 6.6], "log10_prefactor": 19.0}, {"step": "Pt(CH3)2* → Pt(CH3)* + CH3*", "rev-vdW-DF2": [-0.85, 0.0, 12.8, 12.8, 12.8], "r²SCAN+rVV10": [-0.98, 0.0, 13.0, 13.1, 13.1], "optB88-vdW": [-0.86, 0.0, 13.0, 13.1, 13.0], "RPBE": [-0.94, 0.0, 13.0, 13.0, 13.0], "bonds_at_the_saddle": "Pt–C 3.02 Å", "log10_prefactor": 12.8}, {"step": "Pt(CH3)* → Pt* + CH3*", "rev-vdW-DF2": [-0.53, 0.36, 8.0, 8.7, 9.1], "r²SCAN+rVV10": [-0.62, 0.33, 8.4, 9.0, 9.4], "optB88-vdW": [-0.53, 0.32, 8.4, 9.0, 9.4], "RPBE": [-0.22, 0.46, 7.0, 7.8, 8.4], "bonds_at_the_saddle": "Pt–C 2.85 Å", "log10_prefactor": 11.8}, {"step": "CH3* → CH2* + H*", "times": "3", "rev-vdW-DF2": [0.87, 1.88, -6.5, -3.2, -0.9], "r²SCAN+rVV10": [0.83, 2.0, -7.8, -4.3, -1.8], "optB88-vdW": [0.9, 1.95, -7.2, -3.8, -1.4], "RPBE": [1.0, 2.07, -8.6, -4.9, -2.3], "bonds_at_the_saddle": "C–H 1.79 Å", "log10_prefactor": 13.3}, {"step": "2 CH2* → C2H4*", "times": "3/2", "rev-vdW-DF2": [-1.33, 0.98, 4.3, 6.1, 7.3], "r²SCAN+rVV10": [-1.36, 1.03, 3.7, 5.6, 6.9], "optB88-vdW": [-1.36, 0.9, 5.1, 6.7, 7.9], "RPBE": [-1.52, 0.82, 5.9, 7.4, 8.4], "bonds_at_the_saddle": "C–C 2.93 Å", "log10_prefactor": 14.6}, {"step": "C2H4* → C2H4(g)", "times": "3/2", "rev-vdW-DF2": [1.8, 1.8, -1.3, 1.9, 4.1], "r²SCAN+rVV10": [2.14, 2.14, -4.9, -1.1, 1.6], "optB88-vdW": [1.76, 1.76, -0.9, 2.2, 4.4], "RPBE": [1.32, 1.32, 3.8, 6.1, 7.7], "log10_prefactor": 17.7}, {"step": "2 H* → H2*", "times": "2", "rev-vdW-DF2": [1.23, 1.66, -3.5, -0.6, 1.4], "r²SCAN+rVV10": [1.59, 1.9, -6.1, -2.7, -0.3], "optB88-vdW": [1.2, 1.7, -4.0, -1.0, 1.1], "RPBE": [1.2, 1.7, -3.9, -0.9, 1.2], "bonds_at_the_saddle": "H–H 0.98 Å", "log10_prefactor": 14.0}, {"step": "H2* → H2(g)", "times": "2", "rev-vdW-DF2": [0.05, 0.05, 11.8, 11.7, 11.6], "r²SCAN+rVV10": [0.05, 0.05, 11.8, 11.8, 11.7], "optB88-vdW": [0.07, 0.07, 11.6, 11.5, 11.5], "RPBE": [-0.01, 0.0, 12.4, 12.3, 12.1], "log10_prefactor": 12.2}, {"step": "Pt* → Pt(s)", "reaction_energy_eV": {"rev-vdW-DF2": -0.51, "r²SCAN+rVV10": -0.51, "optB88-vdW": -0.49, "RPBE": -0.42}}, {"step": "Pt(s) + Si* → PtSi(s)", "reaction_energy_eV": {"rev-vdW-DF2": -1.54, "r²SCAN+rVV10": -1.6, "optB88-vdW": -1.52, "RPBE": -1.53}}]}, {"dose": "Si3H8", "sum": "1/3 Si3H8(g) → 4/3 H2(g) + Si*", "steps": [{"step": "Si3H8(g) → Si3H8*", "times": "1/3", "rev-vdW-DF2": [-0.48, 0.0, 4.9, 4.9, 4.8], "r²SCAN+rVV10": [-0.51, 0.0, 4.9, 4.9, 4.8], "optB88-vdW": [-0.59, 0.0, 4.9, 4.9, 4.8], "RPBE": [0.3, 0.3, -2.2, -1.4, -0.8]}, {"step": "Si3H8* → SiH3SiHSiH3* + H*", "times": "1/3", "rev-vdW-DF2": [-1.47, 0.15, 11.3, 11.4, 11.5], "r²SCAN+rVV10": [-1.77, 0.09, 12.0, 12.0, 12.0], "optB88-vdW": [-1.42, 0.21, 10.6, 10.9, 11.1], "RPBE": [-1.44, 0.19, 10.9, 11.1, 11.3], "bonds_at_the_saddle": "Si–H 1.73 Å", "log10_prefactor": 12.8}, {"step": "SiH3SiHSiH3* → SiH3SiH* + SiH3*", "times": "1/3", "rev-vdW-DF2": [-0.45, 0.68, 5.0, 6.2, 7.1], "r²SCAN+rVV10": [-0.47, 0.74, 4.3, 5.7, 6.6], "optB88-vdW": [-0.36, 0.77, 4.0, 5.4, 6.4], "RPBE": [-0.23, 0.98, 1.8, 3.6, 4.9], "bonds_at_the_saddle": "Si–Si 3.04 Å", "log10_prefactor": 12.2}, {"step": "SiH3SiH* → SiH3* + SiH*", "times": "1/3", "rev-vdW-DF2": [-0.47, 0.46, 8.1, 8.9, 9.4], "r²SCAN+rVV10": [-0.57, 0.38, 8.9, 9.6, 10.0], "optB88-vdW": [-0.45, 0.5, 7.7, 8.5, 9.1], "RPBE": [-0.52, 0.35, 9.2, 9.8, 10.2], "bonds_at_the_saddle": "Si–Si 2.65 Å", "log10_prefactor": 12.9}, {"step": "SiH3* → SiH2* + H*", "times": "2/3", "rev-vdW-DF2": [-0.28, 0.72, 4.3, 5.6, 6.5], "r²SCAN+rVV10": [-0.41, 0.74, 4.1, 5.4, 6.3], "optB88-vdW": [-0.21, 0.81, 3.4, 4.8, 5.8], "RPBE": [-0.11, 0.95, 1.8, 3.5, 4.7], "bonds_at_the_saddle": "Si–H 1.77 Å", "log10_prefactor": 11.9}, {"step": "SiH2* → SiH* + H*", "times": "2/3", "rev-vdW-DF2": [-0.39, 0.61, 7.3, 8.3, 9.0], "r²SCAN+rVV10": [-0.42, 6.9, 8.0, 8.7], "optB88-vdW": [-0.35, 0.68, 6.6, 7.7, 8.5], "RPBE": [-0.4, 0.62, 7.3, 8.3, 9.0], "bonds_at_the_saddle": "Si–H 1.89 Å", "log10_prefactor": 13.7}, {"step": "SiH* → Si* + H*", "rev-vdW-DF2": [-0.32, 0.44, 9.1, 9.8, 10.3], "r²SCAN+rVV10": [-0.53, 0.49, 8.6, 9.4, 9.9], "optB88-vdW": [-0.29, 0.46, 8.8, 9.6, 10.1], "RPBE": [-0.44, 0.46, 8.8, 9.6, 10.1], "bonds_at_the_saddle": "Si–H 1.93 Å", "log10_prefactor": 13.6}, {"step": "2 H* → H2*", "times": "4/3", "values": "as above"}, {"step": "H2* → H2(g)", "times": "4/3", "values": "as above"}]}]}, "competing_reactions": {"fastest_steps_of_each_reactant_and_ligand": {"Pt(MeCp)(CH3)3*": [{"step": "Pt(MeCp)(CH3)3* → Pt(MeCp)(CH3)3(g)", "rev-vdW-DF2": [1.02, 1.02, 8.1, 9.8, 11.0], "r²SCAN+rVV10": [1.26, 1.26, 5.5, 7.7, 9.2], "optB88-vdW": [1.12, 1.12, 7.0, 8.9, 10.2], "RPBE": [-0.07, 0.0, 13.0, 13.1, 13.1], "log10_prefactor": 18.7}, {"step": "Pt(MeCp)(CH3)3* → Pt(MeCp)(CH3)2* + CH3*", "values": "as above"}, {"step": "Pt(MeCp)(CH3)3* → Pt(cyclo[C(CH2)CHCHCHCH])(CH3)3* + H*", "rev-vdW-DF2": [-0.86, 0.85, 5.3, 6.6, 7.5], "r²SCAN+rVV10": [-1.14, 0.82, 5.6, 6.8, 7.7], "optB88-vdW": [-0.8, 0.86, 5.2, 6.5, 7.5], "RPBE": [-0.75, 0.85, 5.3, 6.6, 7.5], "bonds_at_the_saddle": "C–H 1.60 Å", "log10_prefactor": 14.1}], "Si3H8*": [{"step": "Si3H8* → Si3H8(g)", "rev-vdW-DF2": [0.48, 0.48, 11.8, 12.5, 13.0], "r²SCAN+rVV10": [0.51, 0.51, 11.5, 12.3, 12.8], "optB88-vdW": [0.59, 0.59, 10.7, 11.6, 12.2], "RPBE": [-0.3, 0.0, 13.0, 13.1, 13.1], "log10_prefactor": 16.8}, {"step": "Si3H8* → SiH3SiHSiH3* + H*", "values": "as above"}, {"step": "Si3H8* → SiH3SiH2SiH2* + H*", "rev-vdW-DF2": [-1.37, 0.29, 9.2, 9.6, 9.9], "r²SCAN+rVV10": [-1.68, 0.18, 10.3, 10.5, 10.7], "optB88-vdW": [-1.32, 0.37, 8.2, 8.9, 9.3], "RPBE": [-1.36, 0.42, 7.7, 8.4, 8.9], "bonds_at_the_saddle": "Si–H 1.73 Å", "log10_prefactor": 12.1}], "CH3*": [{"step": "CH3* → CH2* + H*", "values": "as above"}, {"step": "CH3* → CH3(g)", "rev-vdW-DF2": [3.03, 3.03, -14.7, -9.3, -5.6], "r²SCAN+rVV10": [3.08, 3.08, -15.2, -9.8, -6.0], "optB88-vdW": [2.99, 2.99, -14.3, -9.0, -5.3], "RPBE": [2.65, 2.65, -10.7, -6.0, -2.8], "log10_prefactor": 17.3}], "(MeCp)*": [{"step": "(MeCp)* → cyclo[C(CH2)CHCHCHCH]* + H*", "values": "as above"}]}, "the_precursor_alone": {"about": "One dose and purge of the precursor on the clean face at 400 °C, in rev-vdW-DF2's simulation.", "gases_given_off_less_taken_up_per_nm2": {"H2(g)": 1.8, "Pt(MeCp)(CH3)3(g)": -1.1, "C2H4(g)": 0.32, "cyclo[C(CH2)CHCHCHCH](g)": 0.027}, "left_on_each_nm2": {"CH3*": 2.5, "cyclo[C(CH)CCHCHCH]*": 1.0, "H*": 0.15}, "one_of_its_routes": "5 PtSi(s) + Pt(MeCp)(CH3)3(g) → Pt6Si5(s) + cyclo[C(CH)CCHCHCH]* + 3/2 H2(g) + 3 CH3*", "steps": [{"step": "Pt(MeCp)(CH3)3(g) → Pt(MeCp)(CH3)3*", "values": "as above"}, {"step": "Pt(MeCp)(CH3)3* → Pt(MeCp)(CH3)2* + CH3*", "values": "as above"}, {"step": "Pt(MeCp)(CH3)2* → Pt(CH3)2* + (MeCp)*", "values": "as above"}, {"step": "(MeCp)* → cyclo[C(CH2)CHCHCHCH]* + H*", "values": "as above"}, {"step": "cyclo[C(CH2)CHCHCHCH]* → cyclo[C(CH2)CCHCHCH]* + H*", "note": "Its top isn't a converged saddle, but is held where a learned potential's was.", "rev-vdW-DF2": [0.45, 1.58, -1.6, 1.1, 3.0], "r²SCAN+rVV10": [0.41, 1.71, -2.9, 0.0, 2.0], "optB88-vdW": [0.43, 1.59, -1.7, 1.0, 2.9], "RPBE": [0.33, 1.34, 1.0, 3.2, 4.8], "log10_prefactor": 15.0}, {"step": "cyclo[C(CH2)CCHCHCH]* → cyclo[C(CH)CCHCHCH]* + H*", "rev-vdW-DF2": [-0.11, 1.32, 0.6, 2.8, 4.4], "r²SCAN+rVV10": [-0.25, 1.38, -0.1, 2.3, 3.9], "optB88-vdW": [-0.16, 1.34, 0.3, 2.6, 4.2], "RPBE": [-0.44, 1.12, 2.7, 4.5, 5.8], "bonds_at_the_saddle": "C–H 1.53 Å", "log10_prefactor": 14.4}, {"step": "Pt(CH3)2* → Pt(CH3)* + CH3*", "values": "as above"}, {"step": "Pt(CH3)* → Pt* + CH3*", "values": "as above"}, {"step": "2 H* → H2*", "times": "3/2", "values": "as above"}, {"step": "H2* → H2(g)", "times": "3/2", "values": "as above"}, {"step": "Pt* → Pt(s)", "values": "as above"}, {"step": "6 PtSi(s) → Pt6Si5(s) + Si*", "reaction_energy_eV": {"rev-vdW-DF2": 0.8, "r²SCAN+rVV10": 0.7, "optB88-vdW": 0.73, "RPBE": 0.7}}, {"step": "Pt(s) + Si* → PtSi(s)", "values": "as above"}]}, "by_thermodynamics": {"about": "Each reactant's most favourable overall reaction by itself or with the film, whatever its rate, among the calculated solids and this network's gases, by rev-vdW-DF2's free energy at 300 °C.", "Pt(MeCp)(CH3)3": {"reaction": "PtSi(s) + Pt(MeCp)(CH3)3(g) → Pt2Si(s) + 5 C(s) + 4 CH4(g)", "electronic energy, and free energy at 200, 300 and 400 °C with each gas at 1 bar, in eV": {"rev-vdW-DF2": [-5.59, -7.23, -7.54, -7.83], "r²SCAN+rVV10": [-5.88, -7.52, -7.82, -8.11], "optB88-vdW": [-5.68, -7.32, -7.62, -7.92], "RPBE": [-5.17, -6.81, -7.12, -7.41]}, "agreement": "The functionals agree on the sign at 300 °C, where they differ by up to 0.70 eV, or 9% of its mean size."}, "Si3H8": {"reaction": "Si3H8(g) → 3 Si(s) + 4 H2(g)", "electronic energy, and free energy at 200, 300 and 400 °C with each gas at 1 bar, in eV": {"rev-vdW-DF2": [-0.87, -2.29, -2.55, -2.82], "r²SCAN+rVV10": [-0.72, -2.15, -2.41, -2.68], "optB88-vdW": [-0.78, -2.2, -2.47, -2.74], "RPBE": [-0.21, -1.63, -1.89, -2.16]}, "agreement": "The functionals agree on the sign at 300 °C, where they differ by up to 0.66 eV, or 28% of its mean size."}}, "decomposition_in_the_gas": {"method": "Single points in Gaussian bases in our DFT code, on PBE0-D3(BJ) structures, for the single steps that a search with the learned potential OrbMol-v2 found likeliest. Saddles have transition-state theory's rates, and bonds that break without one a ceiling, from rejoining at every collision. The rates are for 10 Pa of the vapour in 100 Pa of N2, and are forward ones alone, so less is lost where the products rejoin. Surfaces, chains and routes of several steps aren't counted, and can be far faster. Against 5 measured rates of silanes' and aluminium alkyls' eliminations at high pressure, the rates were off by a mean factor of 18.1 in ωB97M-V, 19.8 in PBE0-D3(BJ) and 86.0 in r²SCAN-D4. As free-energy barriers, in ωB97M-V, 8 differences between them of over 0.2 eV (0.68 on average) were 29% off, and 100% had the right sign. So ωB97M-V missed our pass mark (tenfold, with differences under 50% off and 85% right in sign). No transition metal's rate was checked, nor the slowing at low pressure. These rates aren't in the simulation.", "Pt(MeCp)(CH3)3": {"fastest_at_400_°C": "Pt(MeCp)(CH3)3 → Pt(MeCp)(CH3)2 + CH3", "doubts": ["The total lacks Pt(MeCp)(CH3)3 → Pt(MeCp)(CH2)(CH3) + CH4, which has no rate but may be faster."], "log10 of a ceiling on the calculated channels' forward rate per second at 200, 300 and 400 °C": {"ωB97M-V": [-5.0, -0.8, 2.1], "PBE0-D3(BJ)": [-4.4, -0.4, 2.5], "r²SCAN-D4": [-3.2, 0.7, 3.4], "ωB97M(2)": [-6.5, -2.1, 1.0], "CCSD(T)": [-6.0, -1.7, 1.4]}}, "Si3H8": {"fastest_at_400_°C": "Si3H8 → SiH3SiH + SiH4", "log10 of a ceiling on the calculated channels' forward rate per second at 200, 300 and 400 °C": {"ωB97M-V": [-6.4, -2.3, 0.6], "PBE0-D3(BJ)": [-8.8, -4.2, -1.2], "r²SCAN-D4": [-8.9, -4.2, -1.1], "ωB97M(2)": [-6.9, -2.7, 0.2], "CCSD(T)": [-7.0, -2.7, 0.2]}}}}, "simulated_growth": {"about": "Simulated every 25 °C. Growth is the metal's atoms a nm² in the last cycle, and counts from 0.15. It's unlimited, as in chemical vapour deposition, if it's over 30 or if a dose of the precursor by itself still deposits over a quarter as much after 200 to 1,900 s of it, on the shared steps, which lack any traps or routes that this cycle's add. That deposit may then still be changing, by tenfold or more. What one reactant deposits otherwise is named at about that share, and etching is a net loss of the metal. Such rates assume an endless supply of gas. Self-limited growth needn't be saturated, since the cycle may clear the residues that stop a reactant by itself. A window is where growth is self-limited, the metal's share of the deposit is within 9 at.% of the film's, the precursor doesn't go on depositing with its residues, and no foreign solid is named. One is named only if it's favoured at the end of every dose (in unlimited growth, of the precursor's), among the elements and the incomplete set of compounds, nearly all binary, that were calculated. The face also has to hold over one atom a nm² of each of its foreign elements, even if only in whole ligands, so a solid may be favoured within a window too. Of several, the one that gains most for each of its atoms is named, though another may be more stable. All four functionals put every checked deposition from a halide, a carbonyl or RuO4 too far uphill, by about half of its enthalpy's mean size, so a lack of growth, or etching, may be false even where they agree.", "doubt": "Any metal from the precursor by itself grows at this compound face's rates, though it would soon cover the face, so such growth may be false. The precursor's carbon has no sink in the model's main runs, so any that stays shuts the face, and limits the growth by assumption. A lack of deposition by the precursor alone, or a window's upper end, is therefore no sign that it's stable. In the other limit, if its carbon can also become graphite with no barrier, which may be too easy, the precursor alone still stops up to 650 °C in rev-vdW-DF2. Other residues, or fragments that don't reach bare C, can still shut the face, so that is no sign of stability either. Near or below the simulated amounts of Si*, DFT's layers rebuild the face or react, so their saturation is unsure, and a real face may go on reacting.", "rev-vdW-DF2": {"outcomes": {"50 to 200 °C": "no growth of PtSi", "225 °C": "no growth of PtSi, with solid SiC favoured", "250 to 650 °C": "no growth of PtSi, with solid C favoured"}, "°C": [100, 150, 200, 250, 300, 350, 400], "Pt in a cycle": [0, 0, 0, 0, 0, 0.0093, 0.0063], "Si in a cycle": [0, 0, 0, 0, 0, 0.0093, 0.0063], "Pt from the precursor alone, with no sink for its carbon": [0, 0, 0, 0, 0, 0.014], "Pt from the precursor alone, if its residues can form solids, and its carbon graphite, with no barrier": [0, 0, 0, 0, 0, 0.014], "still_changing_in_the_last_cycle": "350 °C", "C left in broken ligands by its first dose": [6.1, 6.1, 6.1, 6.1, 6.0, 5.9, 6.2], "at_400_°C_where_the_cycles_give_no_growth": {"left_on_each_nm2": {"cyclo[C(CH)CCHCHCH]*": 2.0, "cyclo[C(CH)CCCHCH]*": 0.52}, "most_limiting_step": "Pt(MeCp)(CH3)3* → Pt(MeCp)(CH3)2* + CH3*, in the dose and purge of Pt(MeCp)(CH3)3. Its barrier on the bare face is 0.60 eV. Made ten times faster both ways, it raises the growth a few cycles later from 0.0063 to 0.031, the most of 23 tried that pile up no residue. Over the last 20 of 200 more cycles the mean growth is 0.057 with that haste, and 0.0063 without."}}, "r²SCAN+rVV10": {"outcomes": {"50 to 225 °C": "no growth of PtSi", "250 to 275 °C": "no growth of PtSi, with solid SiC favoured", "300 to 650 °C": "no growth of PtSi, with solid C favoured"}, "°C": [100, 150, 200, 250, 300, 350, 400], "Pt in a cycle": [0, 0, 0, 0, 0, 0.0063, 0], "Si in a cycle": [0, 0, 0, 0, 0, 0.0063, 0], "Pt from the precursor alone, with no sink for its carbon": [0, 0, 0, 0, 0, 0, 0.011], "Pt from the precursor alone, if its residues can form solids, and its carbon graphite, with no barrier": [0, 0, 0, 0, 0, 0, 0.011], "still_changing_in_the_last_cycle": "375 °C", "C left in broken ligands by its first dose": [6.1, 6.1, 6.1, 6.1, 6.1, 6.1, 6.2], "at_400_°C_where_the_cycles_give_no_growth": {"left_on_each_nm2": {"cyclo[C(CH)CCHCHCH]*": 2.4, "cyclo[C(CH)CCCHCH]*": 0.15, "H*": 0.094}, "most_limiting_step": "Pt(MeCp)(CH3)3* → Pt(MeCp)(CH3)2* + CH3*, in the dose and purge of Pt(MeCp)(CH3)3. Its barrier on the bare face is 0.65 eV. Made ten times faster both ways, it raises the growth a few cycles later from 0.0016 to 0.0054, the most of 22 tried that pile up no residue. Over the last 20 of 200 more cycles the mean growth is 0.0067 with that haste, and 0.0015 without."}}, "optB88-vdW": {"°C": [100, 150, 200, 250, 300, 350, 400], "Pt in a cycle": [0, 0, 0, 0, 0, 0.026], "Si in a cycle": [0, 0, 0, 0, 0, 0.026], "Pt from the precursor alone, with no sink for its carbon": [0, 0, 0, 0, 0], "Pt from the precursor alone, if its residues can form solids, and its carbon graphite, with no barrier": [0, 0, 0, 0, 0], "earlier_cycles_that_did_grow_where_the_last_doesn't,_if_ten_or_more": {"400 °C": 12}, "C left in broken ligands by its first dose": [6.1, 6.1, 6.1, 6.0, 5.8], "at_400_°C_where_the_cycles_give_no_growth": {"most_limiting_step": "Pt(MeCp)(CH3)3* → Pt(MeCp)(CH3)2* + CH3*, in the dose and purge of Pt(MeCp)(CH3)3. Its barrier on the bare face is 0.55 eV. Made ten times faster both ways, it raises the growth a few cycles later from 0.067 to 0.27, the most of 15 tried that pile up no residue. Over the last 20 of 200 more cycles the mean growth is 0.39 with that haste, and 0.065 without."}}, "RPBE": {"outcomes": {"50 to 650 °C": "no growth of PtSi"}, "°C": [100, 150, 200, 250, 300, 350, 400], "Pt in a cycle": [0, 0, 0, 0, 0, 0, 0], "Si in a cycle": [0, 0, 0, 0, 0, 0, 0], "Pt from the precursor alone, with no sink for its carbon": [0, 0, 0, 0, 0, 0, 0], "Pt from the precursor alone, if its residues can form solids, and its carbon graphite, with no barrier": [0, 0, 0, 0, 0, 0, 0], "C left in broken ligands by its first dose": [0, 0, 0, 0, 0, 0, 0], "at_400_°C_where_the_cycles_give_no_growth": {"left_on_each_nm2": {"Si*": 10}, "most_limiting_step": "Pt(MeCp)(CH3)3* → Pt(MeCp)(CH3)2* + CH3*, in the dose and purge of Pt(MeCp)(CH3)3. Its barrier on the bare face is 0.70 eV. Made ten times faster both ways, it raises the growth a few cycles later from 1.1e-06 to 8.2e-06, the most of 22 tried that pile up no residue. Over the last 20 of 200 more cycles the mean growth is 8.2e-06 with that haste, and 1.1e-06 without."}}, "rev-vdW-DF2, if every adsorbate crowds every other": {"50 to 225 °C": "no growth of PtSi", "250 to 325 °C": "no growth of PtSi, with solid C favoured", "350 to 650 °C": "no growth of PtSi"}}, "one_simulated_cycle": {"about": "Cycle 100 of rev-vdW-DF2's simulation at 400 °C, on each nm². Only the largest amounts are given.", "doses": [{"dose": "Pt(MeCp)(CH3)3", "gases_given_off_less_taken_up": {"H2(g)": 0.0073, "Pt(MeCp)(CH3)3(g)": -0.0063, "C2H4(g)": 0.0062, "cyclo[C(CH2)CHCHCHCH](g)": 0.0059}, "left_after_its_purge": {"Si*": 16, "cyclo[C(CH)CCHCHCH]*": 2.0, "cyclo[C(CH)CCCHCH]*": 0.52}, "change_in_solids": {}}, {"dose": "Si3H8", "gases_given_off_less_taken_up": {"H2(g)": 0.015}, "left_after_its_purge": {"Si*": 16, "cyclo[C(CH)CCHCHCH]*": 2.0, "cyclo[C(CH)CCCHCH]*": 0.52}, "change_in_solids": {}}]}, "simulated_window_up_to_400_°C": {"rev-vdW-DF2": "none", "r²SCAN+rVV10": "none", "optB88-vdW": "none", "RPBE": "none", "agreement": "No functional has one.", "rev-vdW-DF2, if every adsorbate crowds every other": "none"}}